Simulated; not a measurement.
{"formula": "Sr2MgRh4Ge3", "space_group": "P-4m2", "property": "plasma frequency and Fermi velocity", "method": {"name": "r²SCAN", "program": "The DFT code and BoltzTraP2 26.3.1", "known_error": "In our tests on 28 metals, its plasma frequencies missed the measured ones by 13% in the median and were mostly too high, most of all in the magnets Fe and FeSn, at 1.7 and 2.6 times the measured."}, "notes": ["BoltzTraP2 interpolated the bands from 126 irreducible k-points. The sums over the Fermi surface are at 300 K, without spin–orbit coupling. The plasma frequency is Drude's, unscreened. All electrons are taken to have one mean free path λ, which isn't calculated. Correlations that make electrons heavier are left out."], "values": {"plasma_frequency_eV": 3.77, "rms_fermi_velocity_1e5_m_per_s": 5.2, "resistivity_times_mean_free_path_1e-16_ohm_m2": 18.4, "lowest_plasma_frequency_eV": 3.55, "highest_plasma_frequency_eV": 3.88, "resistivity_times_mean_free_path_along_best_axis_1e-16_ohm_m2": 16.8, "resistivity_times_mean_free_path_along_worst_axis_1e-16_ohm_m2": 22.6}, "structure": {"cell": {"a": 4.239, "c": 10.539}, "sites": [["Sr", "2g", 0, 0.5, 0.2539], ["Mg", "1a", 0, 0, 0], ["Rh", "1c", 0.5, 0.5, 0.5], ["Rh", "1d", 0, 0, 0.5], ["Rh", "2g", 0, 0.5, 0.8619], ["Ge", "1b", 0.5, 0.5, 0], ["Ge", "2g", 0, 0.5, 0.6214]], "relaxed_in": "r²SCAN", "starting_structure": "a calculated one from the Alexandria database"}, "ground_state": {"method": "r²SCAN", "program": "dft", "energy_above_hull_meV_per_atom": 17, "magnetic_order": "none"}, "notes_on_the_results": {"notes": ["The plasma frequency is 3.88 eV in the ab plane and 3.55 along c, with a root mean square of 3.77. On their own k-mesh, these sums have 0.38 states per eV and atom at the Fermi level.", "The resistivity times λ is 16.8 × 10⁻¹⁶ Ω m² in the ab plane and 22.6 along c, with a harmonic mean of 18.4."]}, "run_times": {"this_property": ["r²SCAN single point with band energies (10 atoms, 256 k-points, bands at 50 k-points): 36 s on 4 vCPUs (AMD EPYC).", "r²SCAN single point with band energies, 2 runs (10 atoms, 256 k-points): 15 s (bands at 126 k-points) and 33 s (bands at 320 k-points) on 16 vCPUs.", "BoltzTraP2, band interpolation and Boltzmann transport, 2 runs (10 atoms, 8 bands): 4 s (50 irreducible k-points) and 4 s (126 irreducible k-points) on 4 vCPUs (Intel Xeon).", "Together these used 16 vCPU-minutes."]}}